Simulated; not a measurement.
{"formula": "TiRuSn", "space_group": "Pnma", "property": "magnetic ground state among collinear orders", "method": {"name": "r²SCAN", "program": "dft", "known_error": "On metals with no moment on V to Ni or in an f shell in our tests, it told rightly whether a magnet has a net moment or is an antiferromagnet in 4 of 7, gave moments to 7 of 18 that have no magnetic order, and made weak magnets' moments several times too large. Its competing phases and elements may have used any of our builds. Put on one zero, their energies agreed within 0.13 meV per atom in nine of ten, but about one magnetic run in fifty ended in another state."}, "notes": ["The moments are spins alone, and a site's is that within a sphere whose radius is about 0.4 of its atom's shortest bond.", "The values with spin–orbit coupling rest on a further run, with no atom moved and the spins started along c. All the others leave it out.", "r²SCAN puts grey tin, the reference for Sn, about 0.1 eV per atom too far below white tin, the metal (against the real difference in Mehl et al., arXiv:2010.07168). So a metal's formation energy can be about 0.1 eV too high for each Sn atom, as our fit to measured intermetallics also finds, with a wide scatter. That changes its energy above the hull only where elemental Sn is a competing phase."], "caution": "Some of these results are doubtful; see the notes after them.", "values": {"magnetic_order": "ferromagnetic", "kind_of_order_is_decided_in_this_method": true, "net_moment_μB_per_formula_unit": 0.41, "magnetisation_T": 0.095, "site_moments_μB": {"Ti": 0.34, "Ru": -0.03}, "spin_polarisation_at_fermi_level_percent": -3, "with_spin_orbit": {"sizes_of_spin_moments_μB": {"Ti": 0.34}, "net_spin_moment_μB_per_formula_unit": 0.41}, "without_it_on_the_same_k_points": {"sizes_of_spin_moments_μB": {"Ti": 0.34}, "net_spin_moment_μB_per_formula_unit": 0.41}, "list_of_orders": [{"order": "parallel spins", "energy_meV_per_magnetic_atom": 0}, {"order": "spins opposed in none of the Ti–Ti pairs at 2.83 Å, half at 4.33 Å and half at 4.82 Å", "energy_meV_per_magnetic_atom": 4.2}, {"order": "spins opposed in none of the Ti–Ti pairs at 2.83 Å, all at 4.33 Å and all at 4.82 Å", "energy_meV_per_magnetic_atom": 7.7}, {"order": "spins opposed in half of the Ti–Ti pairs at 2.83 Å, all at 4.33 Å and none at 4.82 Å", "energy_meV_per_magnetic_atom": 9.6}]}, "structure": {"cell": {"a": 5.624, "b": 4.483, "c": 7.954}, "sites": [["Ti", "4c", 0.0224, 0.25, 0.2678], ["Ru", "4c", 0.1833, 0.25, 0.567], ["Sn", "4c", 0.1855, 0.25, 0.9091]], "relaxed_in": "r²SCAN", "starting_structure": "a guess, made by putting other elements into a known structure and scaling its cell"}, "ground_state": {"method": "r²SCAN", "program": "dft", "energy_above_hull_meV_per_atom": 153}, "notes_on_the_results": {"notes": ["By their coarse meshes of k-points, the list's energies can be several meV off.", "The polarisation is averaged over about 0.1 eV, and is negative since it favours the minority spin.", "The crystal's relaxation moved far from the starting structure.", "DFT often gives a metal weak moments that the real one lacks, so this one's may not be real.", "This is the lowest state found from 18 collinear starts. The list's distances and energies, per Ti, are from rougher runs with fewer k-points, on the structure relaxed from parallel spins. With the full k-points, and relaxed only where that promised a gain, the best other state of short period (spins opposed in none of the pairs at 2.83 Å, all at 4.33 Å and all at 4.82 Å) lies 7.0 meV per Ti higher. An order that turns over less often, as with two layers up and two down, or unevenly, as with one spin in four, lies closer to parallel spins, at +4.1 meV per Ti with the full k-points, but isn't counted as the best other state. At least one more order whose period is longer than the shortest in its direction lies closer too, and isn't counted either. The list leaves out further states, from +10.4 up."]}}